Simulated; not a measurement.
{"material": "amorphous Ta₉₅La₅ oxide", "family": "optical oxide films and glasses", "design": {"base": "Ta", "second": "La", "second_percent": 5, "third": null, "third_percent": 0, "fourth": null, "fourth_percent": 0}, "nominal_atomic_percent": {"La": 1.45, "O": 71.01, "Ta": 27.54}, "method": "One cell of this glass, which learned potentials quenched from the melt and DFT then relaxed. One cell's values scatter about the glass's. Springs kept the hot anions from pairing. So fast a quench leaves more disorder than a real glass has, and the composition may really crystallise or unmix. VASP then calculated the cells in r²SCAN+rVV10 at one k-point, without spin. A cell counts as relaxed if no force is over 0.15 eV/Å. A learned potential proposes how the ions follow a strain or a field, and directions in which it slides are pinned. That can leave one cell's modulus a fifth too high. The moduli are Voigt's averages, an upper bound. Neighbours are counted within 1.32 times the cation's usual distance to its three nearest anions, and their means are over the cations. The mean bond length averages each kind of bond's median. The formation energy is from the elements' crystals and molecules, whose runs had their own cutoff and k-meshes, with no correction. The electrons' responses are plain r²SCAN's. The spectrum is of independent electrons on a finer mesh, with the empty bands raised by HSE06's shift. Tauc's line is fitted where α is 30,000 to 200,000 per cm, and no gap is given where it ends well below the cells' lowest transitions. The index is at 633 nm, from ε∞ in a finite field, with that spectrum's dispersion.", "check_against_measurements": {"summary": "Against measurements on dense films and bulk glasses of oxides and oxynitrides, this method's mean error, and its root-mean-square error in a change, were: density 1% low and 5% (45 cases); Young's modulus 18% low and 21% (29 cases); index 1% high and 3% (34 cases); dielectric constant κ 3% low and 37% (76 cases); Tauc gap 13% low and 23% (31 cases, and 1 with no value). Over amorphous materials of all sorts, they were 1% high and 2% for 50 bond lengths, and 1% high and 13% for 53 coordination numbers. No formation energy or thermal conductivity was compared.", "properties": {"density": {"bar": "met", "least_change_taken_as_resolved": "12%"}, "Young's modulus": {"bar": "missed, with an error in a change of 21% (23% among films), against a bar of 11% and 64% for predicting no change", "least_change_taken_as_resolved": "26%"}, "refractive index": {"bar": "missed, with an error in a change of 4.1% among films, against a bar of 3.5% and 19% for predicting no change", "least_change_taken_as_resolved": "7%"}, "dielectric constant κ": {"bar": "missed, with an error in a change of 37% (45% among films), against a bar of 15% and 90% for predicting no change", "least_change_taken_as_resolved": "57%"}, "Tauc gap": {"bar": "missed, with an error in a change of 23%, against a bar of 9% and 39% for predicting no change", "least_change_taken_as_resolved": "26%"}, "mean bond length": {"bar": "missed, with an error in a change of 2.7% among films, against a bar of 2% and 22% for predicting no change", "least_change_taken_as_resolved": "4%"}, "mean coordination number": {"bar": "missed, with an error in a change of 13% (15% among films), against a bar of 10% and 69% for predicting no change", "least_change_taken_as_resolved": "17%"}}}, "atoms_in_the_cell": {"La": 2, "O": 73, "Ta": 28}, "density_g_per_cm3": 7.168, "youngs_modulus_gpa": 73.745, "mean_coordination": 5.567, "mean_bond_length_angstrom": 1.997, "formation_energy_ev_per_atom": -3.064, "bulk_modulus_gpa": 47.599, "shear_modulus_gpa": 29.693, "failures": [], "structure_from_the_learned_potential": {"cubic_cell_side_angstrom": 11.592, "positions_angstrom": {"La": [[8.345, 8.593, 1.338], [7.806, 6.501, 4.594]], "O": [[11.032, 8.173, 1.99], [6.216, 0.824, 3.966], [3.421, 2.803, 6.769], [4.57, 2.55, 9.75], [6.039, 3.485, 7.719], [6.417, 0.379, 1.294], [11.2, 0.191, 0.468], [8.824, 3.684, 8.793], [0.66, 6.101, 6.229], [1.217, 5.965, 0.147], [1.389, 10.8, 2.515], [9.868, 10.615, 2.207], [5.688, 11.424, 10.209], [8.183, 6.421, 2.212], [5.736, 0.783, 7.139], [6.22, 5.423, 0.754], [1.738, 3.193, 0.774], [3.026, 6.481, 2.115], [8.385, 8.795, 3.882], [7.661, 6.156, 8.751], [11.422, 0.935, 3.301], [10.95, 3.772, 10.698], [3.873, 10.223, 0.395], [10.509, 7.034, 8.491], [8.843, 7.768, 10.773], [11.156, 9.446, 11.287], [6.654, 3.087, 2.166], [1.785, 8.789, 1.25], [3.891, 9.297, 3.56], [10.767, 3.975, 4.631], [1.928, 4.616, 4.088], [0.946, 0.32, 6.871], [5.992, 8.147, 1.331], [2.467, 4.156, 9.819], [8.555, 4.576, 6.12], [1.642, 1.89, 4.895], [3.82, 7.327, 11.399], [1.34, 7.027, 3.73], [8.265, 4.328, 3.593], [1.78, 6.714, 9.014], [2.778, 1.033, 10.977], [7.008, 8.559, 8.754], [4.511, 2.41, 0.895], [4.585, 6.207, 9.098], [3.387, 0.531, 8.428], [10.148, 6.755, 4.552], [8.519, 10.708, 11.087], [8.904, 1.727, 3.36], [11.502, 5.452, 2.268], [3.921, 0.307, 2.529], [8.796, 1.541, 0.527], [3.861, 4.834, 0.123], [6.401, 6.113, 6.642], [4.865, 8.41, 7.149], [10.785, 2.893, 1.663], [5.862, 10.21, 5.412], [10.069, 1.211, 9.814], [3.38, 7.528, 5.357], [5.125, 6.346, 3.285], [3.027, 9.832, 9.348], [4.055, 4.86, 5.261], [3.036, 10.412, 6.246], [8.414, 11.003, 5.844], [7.415, 1.998, 10.138], [9.722, 9.761, 8.964], [1.037, 9.0, 7.434], [10.322, 1.708, 5.724], [11.035, 10.387, 5.08], [8.682, 4.16, 0.221], [8.999, 8.286, 6.619], [4.223, 2.624, 3.716], [0.611, 11.065, 9.299], [7.71, 2.091, 5.811]], "Ta": [[0.115, 0.687, 5.166], [11.551, 9.974, 1.469], [3.064, 5.925, 10.311], [3.821, 11.191, 10.366], [0.585, 7.223, 7.729], [5.402, 1.691, 2.388], [11.562, 5.651, 4.386], [4.908, 6.685, 1.274], [7.25, 0.459, 11.217], [0.201, 4.17, 0.725], [9.351, 9.495, 5.29], [9.216, 2.796, 10.433], [3.163, 10.296, 2.154], [3.288, 2.968, 11.17], [9.055, 3.001, 4.776], [1.947, 10.738, 7.921], [7.669, 4.653, 1.668], [5.864, 7.178, 8.1], [4.631, 2.089, 7.961], [10.094, 1.106, 1.974], [4.245, 9.282, 5.516], [6.798, 0.385, 5.634], [7.567, 4.56, 7.69], [8.868, 8.056, 9.008], [2.987, 3.212, 4.913], [3.357, 6.17, 4.115], [1.135, 7.084, 1.767], [10.584, 10.975, 10.212]]}}, "structure_relaxed_by_dft": {"cubic_cell_side_angstrom": 11.469, "positions_angstrom": {"La": [[8.232, 8.597, 1.345], [7.519, 6.372, 4.474]], "O": [[10.933, 8.145, 2.023], [6.097, 1.223, 4.106], [3.619, 2.506, 6.444], [4.393, 2.486, 9.576], [5.982, 3.42, 7.658], [6.516, 0.319, 1.385], [11.065, 0.218, 0.472], [8.817, 3.722, 8.586], [0.724, 5.976, 6.251], [1.213, 5.868, 0.205], [1.46, 10.696, 2.574], [9.694, 10.508, 2.174], [5.611, 11.345, 10.109], [8.117, 6.374, 2.169], [5.945, 0.632, 7.222], [6.202, 5.496, 0.603], [1.708, 3.097, 0.925], [3.01, 6.37, 2.152], [8.148, 8.618, 3.854], [7.529, 6.103, 8.681], [11.291, 0.911, 3.176], [10.932, 3.616, 10.636], [3.84, 10.184, 0.409], [10.305, 6.879, 8.391], [8.855, 7.661, 10.749], [11.105, 9.356, 11.178], [6.513, 3.102, 1.898], [1.784, 8.731, 1.221], [3.824, 8.907, 3.506], [10.591, 4.116, 4.64], [1.853, 4.643, 4.154], [0.922, 0.355, 6.786], [5.862, 8.174, 1.382], [2.316, 4.064, 9.753], [8.43, 4.636, 5.954], [1.67, 1.774, 4.72], [3.74, 7.225, 11.324], [1.385, 7.068, 3.76], [8.119, 4.221, 3.46], [1.693, 6.69, 9.055], [2.522, 0.977, 10.749], [6.844, 8.453, 8.961], [4.464, 1.981, 0.699], [4.442, 6.159, 8.994], [3.388, 0.439, 8.259], [10.153, 7.075, 4.709], [8.433, 10.638, 10.948], [8.697, 1.625, 3.383], [11.377, 5.477, 2.346], [4.082, 0.131, 2.741], [8.733, 1.632, 0.457], [3.838, 4.661, 0.151], [6.271, 6.043, 6.595], [5.012, 8.497, 7.063], [10.54, 2.95, 1.799], [5.753, 10.269, 5.133], [9.95, 1.194, 9.6], [3.436, 7.374, 5.51], [5.157, 6.276, 3.297], [2.958, 9.689, 9.255], [4.088, 4.724, 5.154], [2.944, 10.269, 6.077], [8.405, 10.797, 5.572], [7.314, 2.06, 9.997], [9.629, 9.637, 8.865], [0.953, 8.892, 7.33], [10.281, 1.721, 5.558], [10.952, 10.188, 4.973], [8.656, 4.248, 0.063], [8.686, 8.227, 6.671], [3.999, 2.742, 3.274], [0.612, 10.957, 9.17], [7.75, 2.143, 5.923]], "Ta": [[0.139, 0.594, 5.039], [0.003, 9.943, 1.474], [2.968, 5.798, 10.257], [3.724, 11.097, 10.228], [0.532, 7.122, 7.715], [5.376, 1.646, 2.347], [11.446, 5.759, 4.439], [4.87, 6.649, 1.288], [7.157, 0.508, 11.093], [0.177, 4.092, 0.821], [9.322, 9.139, 5.197], [9.151, 2.803, 10.211], [3.204, 10.109, 2.183], [3.176, 2.846, 11.066], [8.968, 3.005, 4.734], [1.905, 10.586, 7.781], [7.614, 4.634, 1.523], [5.776, 7.131, 8.089], [4.69, 1.934, 7.83], [9.86, 1.092, 1.978], [4.248, 9.19, 5.432], [6.861, 0.4, 5.584], [7.456, 4.537, 7.541], [8.727, 7.954, 8.978], [2.96, 3.136, 4.72], [3.359, 6.129, 4.145], [1.132, 7.037, 1.788], [10.476, 10.862, 10.091]]}}, "run_times": ["melt and quench on the learned potential PET-MAD-S 1.6 (with VASP's single points, to correct its pressure), 6 runs (97 to 103 atoms): 5,999 to 7,327 s each on 4 vCPUs (AMD EPYC).", "r²SCAN+rVV10 relaxation in VASP, 6 runs (97 to 103 atoms): 592 to 3,291 s each on 16 vCPUs (AMD EPYC, Intel Xeon).", "r²SCAN response to a field in VASP, 4 runs (97 to 103 atoms): 1,518 to 2,676 s each on 16 vCPUs (AMD EPYC, Intel Xeon).", "r²SCAN+rVV10 force constants in VASP, 4 runs (97 to 103 atoms): 674 to 963 s each on 16 vCPUs (AMD EPYC).", "r²SCAN+rVV10 elastic constants in VASP, 6 runs (97 to 103 atoms): 985 to 1,684 s each on 16 vCPUs (AMD EPYC, Intel Xeon).", "HSE06 levels in VASP, 4 runs (97 to 103 atoms): 292 to 484 s each on 16 vCPUs (AMD EPYC).", "r²SCAN optical spectrum in VASP, 4 runs (97 to 103 atoms): 681 to 1,147 s each on 16 vCPUs (AMD EPYC)."]}